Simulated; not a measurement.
{"formula": "Y2(CN2)3", "space_group": "C2/m", "property": "lattice thermal conductivity", "of": {"temperature_K": 600}, "method": {"name": "the phonons' Boltzmann equation with three-phonon, four-phonon and isotope scattering, and wave-like tunnelling between branches, on forces from r²SCAN", "program": "The DFT code, phono3py 4.13 and FourPhonon 1.3, with our own scripts for the force constants", "known_error": "In our test of r²SCAN near 300 K on 7 crystals with such strongly damped phonons, it was typically a factor of 1.4 from the measured value, and mostly too low."}, "notes": ["The crystal is taken as perfectly ordered, and any mixing of its elements on one kind of site, as in a solid solution, would usually lower the conductivity, and greatly if their masses differ widely.", "The conductivity is a mean over directions, for the perfect lattice as it is at 0 K, whether or not that survives to this temperature.", "The force constants were fitted to the forces in 128 randomly displaced supercells, with Born charges found by perturbation theory with r²SCAN.", "The strongest bonds set the cubic forces' share, which says little of a loosely held atom.", "The carriers' medians are weighted by the heat that each mode carries, and that of the free path needn't be the product of the other two. These medians follow whichever modes still carry the heat, so more scattering can raise them.", "Branches are counted from the lowest at each wavevector.", "The phonons' mesh has 702 wavevectors, and a listed mode's share of the heat is that of all its equivalent wavevectors together. The modes nearest Γ also stand for the longer waves that the mesh misses, so their shares, and those of the lowest frequencies, depend on the mesh. The four-phonon rates are sampled at random, so the lifetime and share of a mode that is scattered mostly that way can be far off.", "Tunnelling between branches is in the conductivity, and is left out of the shares of the heat and of the medians. Tunnelling isn't calculated again for any figure in grains, with one isotope or without four-phonon scattering.", "The grains' walls are taken to scatter every phonon.", "Wavevectors q are in the reciprocal axes of the conventional cell.", "The remaining notes are on the crystal's structure and ground state.", "The gap in r²SCAN is typically 20 to 30% too narrow, by our tests."], "caution": "Some of these results are doubtful; see the notes after them.", "values": {"conductivity_W_per_m_K": 4.4, "conductivity_by_axis_W_per_m_K": {"a": 3.3, "b": 3.5, "c": 6.3}, "principal_conductivities_W_per_m_K": [3.2, 3.5, 6.4], "isotopically_pure_conductivity_W_per_m_K": 4.4, "conductivity_in_100_nm_grains_W_per_m_K": 3.6, "lattice_thermal_diffusivity_mm2_per_s": 1.7, "isochoric_heat_capacity_MJ_per_m3_K": 2.66, "heat_carriers": {"median_free_path_nm": 17, "median_speed_km_per_s": 3.5, "median_lifetime_ps": 3.9, "percent_of_heat_capacity_that_carries_half_the_heat": 1.1}, "frequency_below_which_heat_is_carried_cm-1": {"50%": 79, "90%": 196}, "percent_of_heat_by_frequency_cm-1": {"0 to 50": 18, "50 to 100": 47, "100 to 150": 18, "150 to 200": 7, "200 to 250": 3, "250 to 300": 3, "over 300": 3}, "percent_of_heat_by_branch": {"1": 19, "2": 30, "3": 25, "4": 6, "5": 5, "6": 3, "7 to 33": 11}, "modes_that_carry_the_most_heat": [{"branch": 3, "at": "q = (0, 1/13, 1/9)", "equivalent_wavevectors": 4, "frequency_cm-1": 79, "speed_km_per_s": 9.3, "lifetime_ps": 5.7, "percent_of_heat": 3.2}, {"branch": 3, "at": "q = (0, 0, 1/9)", "equivalent_wavevectors": 2, "frequency_cm-1": 75, "speed_km_per_s": 10, "lifetime_ps": 6.4, "percent_of_heat": 2.6}, {"branch": 3, "at": "q = (1/3, 1/13, 0)", "equivalent_wavevectors": 4, "frequency_cm-1": 66, "speed_km_per_s": 6.2, "lifetime_ps": 8.3, "percent_of_heat": 2.2}, {"branch": 3, "at": "q = (0, 1/13, 0)", "equivalent_wavevectors": 2, "frequency_cm-1": 41, "speed_km_per_s": 5.8, "lifetime_ps": 17, "percent_of_heat": 2.1}, {"branch": 3, "at": "q = (1/3, 0, −1/9)", "equivalent_wavevectors": 2, "frequency_cm-1": 71, "speed_km_per_s": 8.9, "lifetime_ps": 6.5, "percent_of_heat": 1.9}, {"branch": 2, "at": "q = (0, 1/13, 1/9)", "equivalent_wavevectors": 4, "frequency_cm-1": 41, "speed_km_per_s": 4.5, "lifetime_ps": 14, "percent_of_heat": 1.9}, {"branch": 3, "at": "q = (1/3, 0, 0)", "equivalent_wavevectors": 2, "frequency_cm-1": 52, "speed_km_per_s": 6.6, "lifetime_ps": 9.4, "percent_of_heat": 1.8}, {"branch": 3, "at": "q = (1/3, 1/13, −1/9)", "equivalent_wavevectors": 4, "frequency_cm-1": 78, "speed_km_per_s": 7.3, "lifetime_ps": 5.0, "percent_of_heat": 1.7}], "heat_capacity_weighted_anharmonic_linewidth_percent_of_frequency": 4.1, "that_linewidth_without_four_phonon_scattering_percent": 2.1, "cubic_forces_at_classical_thermal_displacements_percent_of_harmonic": 21, "four_phonon_percent_of_heat_carrying_phonons_scattering": 19, "tunnelling_percent_of_conductivity": 10}, "structure": {"cell": {"a": 14.299, "b": 3.779, "c": 5.219, "beta": 95.94}, "sites": [["Y", "4i", 0.1342, 0, 0.5704], ["C", "2a", 0, 0, 0], ["C", "4i", 0.3284, 0, 0.9057], ["N", "4i", 0.0119, 0, 0.2354], ["N", "4i", 0.31, 0, 0.6682], ["N", "4i", 0.3434, 0, 0.1376]], "relaxed_in": "r²SCAN", "starting_structure": "a calculated one from the Materials Cloud three-dimensional crystals database, as copied in the data set Massive Atomic Diversity"}, "ground_state": {"method": "r²SCAN", "program": "dft", "energy_above_hull_meV_per_atom": 0, "magnetic_order": "none"}, "notes_on_the_results": {"notes": ["The direction of the lowest principal value lies 6° from a.", "The conductivity would be 35% higher without four-phonon scattering, and unchanged in the relaxation-time approximation.", "Our own correction for the longest sound waves, which phono3py's mesh samples poorly, gives 12% of the conductivity.", "At 600 K its phonons are strongly damped. Heat then also shifts their frequencies, which is left out, and can change the value by a third or more.", "A separate calculation of its harmonic spectrum, by frozen waves, found no imaginary mode at its own wavevectors."]}, "run_times": {"this_property": ["Drawing of randomly displaced supercells: 2 s on 4 vCPUs (AMD EPYC).", "r²SCAN single point, 78 runs: from 6 s (33 atoms, 2×2×2 k-mesh) to 30 s (55 atoms, 6 k-points) on 4 vCPUs, summing to 18 min.", "r²SCAN single point, 54 runs: from 5 s (55 atoms, 2×2×2 k-mesh) to 20 s (55 atoms, 8 k-points) on 16 vCPUs, summing to 7.9 min.", "r²SCAN DFPT permittivity and Born charges with their ground state (11 atoms, 135 k-points, 240-point k-mesh for the field's response in a reduced basis): 2.0 min on 16 vCPUs (AMD EPYC).", "phono3py and FourPhonon, phonon Boltzmann transport with three-phonon scattering and randomly sampled four-phonon processes, after a fit of force constants to given forces (11 atoms, 702 three-phonon q-points): 3.6 min on 16 vCPUs (AMD EPYC).", "Together these used 4.8 vCPU-hours."]}}